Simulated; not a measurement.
{"material": "amorphous SiO₂/largely crystalline HfO₂ with an oxide layer of 50% Li and 50% Ta", "family": "dipole layers between amorphous silica and largely crystalline hafnia", "design": {"dopant": "Li", "codopant": "Ta", "share": 50}, "added_cations_1e14_per_cm2": {"Li": 3.63, "Ta": 3.63}, "method": "Learned potentials made this structure. NEP89 quenched the two films, and PET-MAD relaxed them, and then, with every mass set to 25 u, melted the middle of the stack at 5000 K, held it at 3200 K for 4.5 ps, cooled it to 1400 K in 9 ps and then to 100 K, and relaxed it. r²SCAN at 500 eV (PAW, Γ point, dipole correction) then relaxed it for up to 12 steps, towards 0.12 eV/Å. Atoms tagged 0 stayed where the potentials put them, and those tagged 2 moved as one body. The undoped stacks' and crystalline oxides' values were calculated beforehand in the DFT code, with the same PAW files. A threshold shift is the vacuum step of a blank, which is the same stack with a layer of HfO₂, less this stack's.", "check_against_measurements": "This method missed its check: for six elements, differences between mean shifts were 0.32 V off, where 0.25 was allowed and predicting no change gives 0.44. That supports a large change's direction, and not its size. The other quantities are unchecked. No measured shift was compared for Li.", "limits": "There is no silicon channel, gate metal or fixed charge, and the layer was put at the interface by hand. The potentials have no explicit long-range electrostatics. PET-MAD's energies favour large dipoles more than r²SCAN's do, so it probably exaggerates differences between layers. The slab's free faces can set its gap. The melt's height is fixed by an assumed volume for each oxide, which the added thickness mostly repeats.", "note": "This is one small glass. Its step scatters from glass to glass by 0.6 to 1.2 V, depending on the layer, so only the mean of many is a prediction. A state's shares are as the DFT code divides it among the atoms, and another division would give other shares.", "zero_of_the_shifts": "The blank only adds HfO₂ to HfO₂, which should shift nothing, yet its vacuum step lies 0.26 ± 0.05 V from that of the stack with no layer, for an unknown cause. So the zero of these shifts is unsure by about that much, and those from the blank were mostly more negative than the measured ones.", "threshold_shift_of_all_cells_V": {"mean": -0.584, "standard_error": 0.069, "cells": 128, "mean_from_the_stack_with_no_layer": -0.319}, "r2SCAN": {"vacuum_step_hafnia_less_silica_eV": -0.919, "slab_gap_eV": 3.831, "highest_filled_state_shares": {"O": 0.93, "Si": 0.05, "Hf": 0.0, "Ta": 0.0, "Li": 0.02}, "lowest_empty_state_shares": {"O": 0.33, "Si": 0.0, "Hf": 0.07, "Ta": 0.6, "Li": 0.0}, "threshold_shift_V": -1.004, "largest_force_left_eV_per_angstrom": 0.07, "dopants": {"Li": {"effective_coordination_number": 2.81, "oxygen_bond_angstrom": 1.964, "share_of_its_oxygens_on_Si": 0.83, "share_of_its_oxygens_on_Hf": 0.25}, "Ta": {"effective_coordination_number": 5.25, "oxygen_bond_angstrom": 1.953, "share_of_its_oxygens_on_Si": 0.25, "share_of_its_oxygens_on_Hf": 0.7}}, "Si_O_Si_bridges": 43, "oxygens_on_one_Si": 10, "O_O_bonds": 0}, "structure_from_the_learned_potentials": {"cell_angstrom": [10.5, 10.5, 29.0], "elements": "O O O O O Si O Si O O O O Si O Si O Si O Si O O O O Si O Si Si Si O Si O O O Si O Si Si O Si Si O O Si O O Si O Si O O O O O O O Si Si O O O O Si O O O O O O Si O O Si O O O O Hf O Hf Hf Hf Hf O O O O O O O Hf O O O O O O Hf O Hf Hf O O O O O O Hf O O O O Hf O Hf O O O Hf O Hf O O O O Hf O O O O O Hf Hf Hf O O Hf Hf O O Hf O Hf Hf Hf Ta Ta O O O O O Li Li O O O Li Ta O O Li Ta O O", "tags": "11101000101010011001111111101001000111111101001000110011101000000100001011211122222121222121112122121111212211212121222222112212221211111211211211111111111111111111", "positions_angstrom": [[5.241, 2.67, 11.771], [2.481, 7.62, 10.015], [6.664, 4.638, 11.201], [7.817, 4.798, 8.197], [2.343, 4.753, 14.297], [1.522, 1.25, 6.447], [5.402, 3.393, 7.94], [4.64, 0.647, 6.578], [5.876, 8.731, 13.623], [2.52, 8.545, 5.627], [4.271, 4.586, 9.995], [1.077, 5.396, 6.927], [4.302, 0.701, 9.628], [9.558, 6.74, 8.159], [8.636, 4.002, 7.041], [9.476, 1.063, 9.557], [2.294, 7.616, 11.628], [3.071, 0.876, 6.333], [10.462, 2.067, 8.8], [3.226, 0.22, 17.476], [3.663, 7.894, 12.425], [7.682, 6.773, 10.108], [8.426, 5.834, 12.701], [2.641, 4.821, 12.744], [1.801, 0.877, 11.46], [0.923, 10.342, 12.346], [4.99, 7.417, 13.262], [1.106, 8.886, 6.344], [1.835, 6.058, 11.972], [4.436, 5.568, 5.945], [0.708, 10.421, 5.884], [0.845, 2.877, 9.944], [4.964, 9.688, 5.944], [10.241, 6.297, 6.739], [1.336, 2.779, 5.841], [6.186, 1.355, 11.891], [5.113, 4.2, 11.336], [7.692, 1.669, 11.293], [8.409, 4.908, 14.074], [8.749, 0.404, 10.892], [4.242, 4.955, 12.465], [9.396, 4.905, 10.191], [2.011, 4.146, 6.473], [7.95, 9.595, 10.729], [1.316, 8.785, 7.971], [4.153, 4.334, 8.425], [3.45, 2.062, 9.934], [5.995, 3.208, 6.416], [0.04, 7.7, 5.961], [4.352, 5.691, 7.566], [1.209, 8.778, 11.957], [2.18, 3.477, 11.937], [7.597, 3.036, 6.31], [9.241, 5.176, 6.072], [3.148, 10.08, 9.638], [2.099, 2.3, 10.822], [7.313, 6.109, 11.545], [9.753, 3.099, 7.782], [7.738, 0.541, 17.747], [5.626, 4.54, 5.551], [3.855, 8.33, 7.866], [4.02, 8.399, 6.236], [4.667, 7.1, 5.5], [5.421, 1.825, 5.812], [1.115, 1.322, 7.992], [5.364, 0.351, 10.833], [2.792, 3.655, 7.827], [5.012, 0.698, 8.162], [2.661, 8.774, 8.888], [3.067, 4.83, 5.431], [7.892, 3.436, 13.633], [8.626, 5.834, 9.127], [4.582, 5.766, 17.48], [7.014, 2.839, 19.311], [2.219, 2.163, 23.567], [2.261, 7.31, 16.226], [2.37, 2.179, 17.845], [5.668, 0.192, 19.498], [7.468, 8.561, 23.14], [2.217, 5.974, 22.045], [0.468, 8.562, 23.143], [0.468, 3.31, 23.142], [7.469, 7.088, 21.752], [9.244, 5.705, 20.036], [0.468, 9.812, 21.558], [9.661, 9.24, 18.288], [0.469, 1.839, 21.753], [5.719, 7.416, 23.566], [0.469, 4.562, 21.56], [7.625, 9.905, 19.399], [9.216, 9.855, 23.514], [7.873, 10.199, 15.263], [3.954, 9.779, 15.022], [7.161, 8.031, 19.155], [9.217, 2.163, 23.566], [0.414, 5.926, 17.682], [3.969, 8.561, 23.143], [7.467, 1.838, 21.752], [3.252, 5.714, 15.864], [5.717, 5.974, 22.044], [2.679, 4.208, 17.219], [1.732, 3.264, 19.383], [4.297, 2.703, 18.542], [5.684, 5.589, 19.746], [2.218, 7.414, 23.569], [0.461, 1.142, 17.887], [5.717, 0.725, 22.042], [9.218, 7.414, 23.568], [1.752, 8.809, 18.898], [0.747, 9.612, 16.137], [3.966, 4.56, 21.561], [0.475, 10.34, 19.439], [7.468, 9.812, 21.556], [0.73, 7.874, 17.351], [3.966, 9.811, 21.559], [5.7, 0.946, 15.995], [2.216, 9.856, 23.517], [2.217, 0.726, 22.043], [0.468, 7.089, 21.753], [9.218, 0.726, 22.041], [5.718, 2.165, 23.567], [5.717, 4.606, 23.519], [7.378, 5.867, 17.737], [9.175, 0.544, 20.043], [7.468, 3.31, 23.143], [3.968, 1.838, 21.753], [6.923, 3.066, 16.476], [3.968, 7.087, 21.756], [7.466, 4.561, 21.559], [2.215, 4.605, 23.519], [7.603, 4.658, 19.399], [9.218, 5.975, 22.044], [3.703, 9.809, 19.261], [7.597, 5.657, 15.241], [6.033, 6.949, 12.056], [6.099, 1.914, 17.866], [3.764, 4.67, 19.098], [9.217, 4.604, 23.516], [2.236, 5.783, 19.839], [7.475, 1.952, 14.961], [5.718, 9.856, 23.516], [0.453, 4.78, 19.341], [9.447, 0.157, 16.63], [3.968, 3.31, 23.144], [9.022, 5.608, 16.645], [5.981, 9.725, 15.236], [9.267, 4.167, 18.062], [9.806, 4.731, 14.983], [1.468, 0.074, 13.836], [4.44, 8.021, 18.943], [6.317, 0.932, 13.433], [0.362, 3.05, 15.205], [8.331, 3.554, 11.193], [5.981, 8.41, 16.599], [2.13, 1.875, 15.782], [9.443, 7.393, 16.382], [0.614, 4.832, 10.624], [5.87, 7.172, 18.079], [9.896, 0.295, 12.083], [4.589, 6.552, 14.546], [6.426, 8.849, 11.12], [2.349, 0.035, 15.533], [9.41, 1.791, 15.526], [2.306, 0.677, 19.923]]}, "structure_after_r2SCAN": {"cell_angstrom": [10.5, 10.5, 29.0], "elements": "O O O O O Si O Si O O O O Si O Si O Si O Si O O O O Si O Si Si Si O Si O O O Si O Si Si O Si Si O O Si O O Si O Si O O O O O O O Si Si O O O O Si O O O O O O Si O O Si O O O O Hf O Hf Hf Hf Hf O O O O O O O Hf O O O O O O Hf O Hf Hf O O O O O O Hf O O O O Hf O Hf O O O Hf O Hf O O O O Hf O O O O O Hf Hf Hf O O Hf Hf O O Hf O Hf Hf Hf Ta Ta O O O O O Li Li O O O Li Ta O O Li Ta O O", "tags": "11101000101010011001111111101001000111111101001000110011101000000100001011211122222121222121112122121111212211212121222222112212221211111211211211111111111111111111", "positions_angstrom": [[5.213, 2.862, 11.684], [2.401, 7.665, 10.021], [6.574, 4.91, 11.224], [7.817, 4.798, 8.197], [2.239, 5.031, 14.281], [1.522, 1.25, 6.447], [5.402, 3.393, 7.94], [4.64, 0.647, 6.578], [5.705, 9.113, 13.53], [2.52, 8.545, 5.627], [4.208, 4.683, 9.976], [1.077, 5.396, 6.927], [4.255, 0.759, 9.608], [9.558, 6.74, 8.159], [8.636, 4.002, 7.041], [9.441, 1.082, 9.526], [2.178, 7.76, 11.622], [3.071, 0.876, 6.333], [10.462, 2.067, 8.8], [3.035, 0.836, 17.39], [3.548, 8.14, 12.36], [7.65, 6.867, 9.976], [8.353, 6.259, 12.601], [2.57, 4.984, 12.737], [1.771, 0.968, 11.436], [0.833, 10.488, 12.326], [4.894, 7.75, 13.2], [1.106, 8.886, 6.344], [1.745, 6.203, 11.968], [4.436, 5.568, 5.945], [0.708, 10.421, 5.884], [0.817, 2.927, 9.924], [4.964, 9.688, 5.944], [10.241, 6.297, 6.739], [1.336, 2.779, 5.841], [6.126, 1.544, 11.838], [5.053, 4.402, 11.33], [7.646, 1.819, 11.271], [8.299, 5.394, 14.003], [8.675, 0.521, 10.876], [4.17, 5.124, 12.463], [9.366, 4.956, 10.239], [2.011, 4.146, 6.473], [7.848, 9.722, 10.756], [1.316, 8.785, 7.971], [4.153, 4.334, 8.425], [3.413, 2.128, 9.91], [5.995, 3.208, 6.416], [0.04, 7.7, 5.961], [4.352, 5.691, 7.566], [1.082, 8.915, 11.946], [2.137, 3.616, 11.915], [7.597, 3.036, 6.31], [9.241, 5.176, 6.072], [3.142, 10.099, 9.625], [2.075, 2.399, 10.819], [7.209, 6.41, 11.461], [9.753, 3.099, 7.782], [7.559, 1.234, 17.665], [5.626, 4.54, 5.551], [3.855, 8.33, 7.866], [4.02, 8.399, 6.236], [4.667, 7.1, 5.5], [5.421, 1.825, 5.812], [1.115, 1.322, 7.992], [5.312, 0.489, 10.839], [2.792, 3.655, 7.827], [5.012, 0.698, 8.162], [2.661, 8.774, 8.888], [3.067, 4.83, 5.431], [7.782, 3.912, 13.555], [8.626, 5.834, 9.127], [4.306, 6.365, 17.416], [6.722, 3.571, 19.175], [1.984, 2.917, 23.455], [2.048, 7.86, 16.104], [2.134, 2.796, 17.762], [5.45, 0.879, 19.367], [7.234, 9.314, 23.028], [1.982, 6.728, 21.933], [0.233, 9.315, 23.031], [0.234, 4.064, 23.03], [7.234, 7.841, 21.64], [9.026, 6.443, 19.92], [0.233, 10.566, 21.446], [9.415, 9.869, 18.253], [0.234, 2.593, 21.64], [5.484, 8.169, 23.454], [0.234, 5.316, 21.448], [7.422, 10.581, 19.298], [8.981, 10.608, 23.401], [7.706, 10.701, 15.254], [3.807, 10.366, 14.912], [6.881, 8.725, 19.034], [8.982, 2.917, 23.454], [0.2, 6.512, 17.58], [3.734, 9.314, 23.031], [7.232, 2.592, 21.64], [3.036, 6.227, 15.785], [5.482, 6.728, 21.932], [2.386, 4.781, 17.098], [1.601, 3.969, 19.32], [4.065, 3.344, 18.404], [5.454, 6.314, 19.651], [1.983, 8.168, 23.456], [0.245, 1.798, 17.81], [5.482, 1.479, 21.93], [8.983, 8.167, 23.456], [1.536, 9.466, 18.834], [0.579, 10.204, 16.169], [3.731, 5.314, 21.449], [0.243, 11.0, 19.348], [7.233, 10.565, 21.444], [0.572, 8.454, 17.299], [3.731, 10.564, 21.447], [5.547, 1.479, 15.92], [1.981, 10.609, 23.404], [1.982, 1.479, 21.931], [0.233, 7.842, 21.641], [8.983, 1.479, 21.929], [5.483, 2.918, 23.455], [5.482, 5.36, 23.406], [7.157, 6.533, 17.607], [8.956, 1.264, 19.935], [7.233, 4.064, 23.031], [3.733, 2.592, 21.641], [6.71, 3.665, 16.33], [3.733, 7.84, 21.644], [7.231, 5.315, 21.447], [1.98, 5.359, 23.407], [7.372, 5.366, 19.3], [8.983, 6.728, 21.931], [3.484, 10.476, 19.195], [7.449, 6.2, 15.103], [5.933, 7.269, 11.974], [5.87, 2.551, 17.755], [3.492, 5.292, 19.043], [8.982, 5.357, 23.404], [1.983, 6.487, 19.705], [7.3, 2.469, 14.92], [5.484, 10.61, 23.404], [0.217, 5.423, 19.263], [9.234, 0.696, 16.552], [3.733, 4.063, 23.032], [8.822, 6.238, 16.555], [5.79, 10.261, 15.075], [9.024, 4.812, 18.016], [9.666, 5.275, 14.942], [1.308, 0.317, 13.81], [4.181, 8.7, 18.807], [6.195, 1.238, 13.41], [0.226, 3.593, 15.158], [8.24, 3.769, 11.377], [5.74, 8.944, 16.445], [1.907, 2.399, 15.654], [9.275, 8.02, 16.3], [0.599, 4.889, 10.613], [5.609, 7.808, 17.994], [9.817, 0.456, 12.057], [4.465, 6.891, 14.472], [6.259, 9.153, 11.186], [2.183, 0.572, 15.494], [9.224, 2.336, 15.448], [2.074, 1.381, 19.799]]}, "run_times": ["melt and quench of 2 cells with the learned potential PET-MAD, 64 runs (164 atoms): 1,994 to 6,087 s each on 4 vCPUs (AMD EPYC, Intel Xeon).", "r²SCAN relaxation, 128 runs (164 atoms): 133 to 857 s each on 16 vCPUs (AMD EPYC, Intel Xeon).", "HSE06 single point, 4 runs (164 atoms): 592 to 781 s each on 16 vCPUs (AMD EPYC, Intel Xeon)."]}